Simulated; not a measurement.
{"formula": "Ti3Mn2Al3", "space_group": "Immm", "property": "electric field gradients and quadrupole couplings", "method": {"name": "r²SCAN", "program": "dft", "known_error": "In our tests on 74 crystals, none a known magnet or with a U, 83 quadrupole couplings lay typically 10% from the measured ones, but small ones can be far off, and in four salts with nearly degenerate d orbitals Fe's Mössbauer splittings were mostly 1.6 to 3 times too large."}, "notes": ["The gradients are for atoms at rest. Vzz is the tensor's principal value of largest size. A coupling is the size of eQVzz/h, for the isotope's tabulated quadrupole moment Q (Stone, IAEA, INDC(NDS)-0833, 2021). A site's number counts its element's sites in the structure's order.", "The remaining notes are on the crystal's structure and ground state.", "r²SCAN can give a metal moments that are too large, or that the real one lacks, and can choose the wrong order."], "caution": "Some of these results are doubtful; see the notes after them.", "structure": {"cell": {"a": 3.948, "b": 3.998, "c": 15.534}, "sites": [["Ti", "2a", 0, 0, 0], ["Ti", "4j", 0.5, 0, 0.1302], ["Mn", "4i", 0, 0, 0.247], ["Al", "2c", 0.5, 0.5, 0], ["Al", "4j", 0.5, 0, 0.3659]], "relaxed_in": "r²SCAN", "starting_structure": "a calculated one from the Alexandria database"}, "values": {"sites": {"Ti1": {"Vzz_1e21_V_per_m2": 1.9, "asymmetry": 0.77, "isotope": "49Ti", "quadrupole_coupling_size_MHz": 11.3, "highest_NQR_line_MHz": 2.27}, "Ti2": {"Vzz_1e21_V_per_m2": 1.95, "asymmetry": 0.6, "isotope": "49Ti", "quadrupole_coupling_size_MHz": 11.7, "highest_NQR_line_MHz": 2.41}, "Mn": {"Vzz_1e21_V_per_m2": -1.17, "asymmetry": 0.42, "isotope": "55Mn", "quadrupole_coupling_size_MHz": 9.3, "highest_NQR_line_MHz": 2.7}, "Al1": {"Vzz_1e21_V_per_m2": -2.72, "asymmetry": 0.36, "Vzz_axis": "along b", "isotope": "27Al", "quadrupole_coupling_size_MHz": 9.65, "highest_NQR_line_MHz": 2.83}, "Al2": {"Vzz_1e21_V_per_m2": -1.92, "asymmetry": 0.19, "Vzz_axis": "along b", "isotope": "27Al", "quadrupole_coupling_size_MHz": 6.79, "highest_NQR_line_MHz": 2.02}}}, "ground_state": {"method": "r²SCAN", "program": "dft", "energy_above_hull_meV_per_atom": 37, "magnetic_order": "ferrimagnetic"}, "notes_on_the_results": {"notes": ["By Löwdin's projections, Al1's p orbital along the axis of Vzz holds 1.00 electrons, and the two across it 0.77 each on average; Al2's p orbital along the axis of Vzz holds 1.00 electrons, and the two across it 0.86 each on average. These counts move charge from anions to cations, so they compare only between sites with like neighbours, and to about 0.03 electron. In our tests such counts followed large changes of a gradient, but not always those of about 10%.", "At Ti1, Ti2 and Mn, a coarser mesh of k-points may change the gradient by up to a quarter, or by 0.04 × 10²¹ V/m² where it is small.", "The gradients are those of the magnetic state, whose order, uneven filling of the orbitals or slight distortion can give a site a gradient or an asymmetry that the structure's symmetry forbids. Where it makes a site's atoms differ, the largest is given. Vzz runs from −1.92 to −1.77 at Al2, from +1.49 to +1.95 at Ti2 and from −1.17 to +0.52 at Mn. An NQR line leaves out the hyperfine field of that order, which would split it.", "The remaining notes are on the crystal's structure and ground state.", "In its magnetic order, a distortion shifts atoms by up to 0.02 Å, which is averaged out in the structure that is given."]}, "run_times": {"this_property": ["r²SCAN single point with electric field gradients, 2 runs (16 atoms, spin-polarised): 45 s (420 k-points) and 63 s (792 k-points) on 16 vCPUs (AMD EPYC).", "r²SCAN single point (16 atoms, 400 k-points, spin-polarised): 51 s on 16 vCPUs (AMD EPYC).", "Together these used 42 vCPU-minutes."]}}